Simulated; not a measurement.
{"material": "amorphous Ge₆₈Ti₁₅Zr₁₂Ta₅ oxide", "family": "optical oxide films and glasses", "design": {"base": "Ge", "second": "Zr", "second_percent": 12, "third": "Ti", "third_percent": 15, "fourth": "Ta", "fourth_percent": 5}, "nominal_atomic_percent": {"Ge": 22.48, "O": 66.94, "Ta": 1.65, "Ti": 4.96, "Zr": 3.97}, "method": "One cell of this glass, which learned potentials quenched from the melt and DFT then relaxed. One cell's values scatter about the glass's. Springs kept the hot anions from pairing. So fast a quench leaves more disorder than a real glass has, and the composition may really crystallise or unmix. VASP then calculated the cells in r²SCAN+rVV10 at one k-point, without spin. A cell counts as relaxed if no force is over 0.15 eV/Å. A learned potential proposes how the ions follow a strain or a field, and directions in which it slides are pinned. That can leave one cell's modulus a fifth too high. The moduli are Voigt's averages, an upper bound. Neighbours are counted within 1.32 times the cation's usual distance to its three nearest anions, and their means are over the cations. The mean bond length averages each kind of bond's median. The formation energy is from the elements' crystals and molecules, whose runs had their own cutoff and k-meshes, with no correction. The electrons' responses are plain r²SCAN's. The spectrum is of independent electrons on a finer mesh, with the empty bands raised by HSE06's shift. Tauc's line is fitted where α is 30,000 to 200,000 per cm, and no gap is given where it ends well below the cells' lowest transitions. The index is at 633 nm, from ε∞ in a finite field, with that spectrum's dispersion.", "check_against_measurements": {"summary": "Against measurements on dense films and bulk glasses of oxides and oxynitrides, this method's mean error, and its root-mean-square error in a change, were: density 1% low and 5% (45 cases); Young's modulus 18% low and 21% (29 cases); index 1% high and 3% (34 cases); dielectric constant κ 3% low and 37% (76 cases); Tauc gap 13% low and 23% (31 cases, and 1 with no value). Over amorphous materials of all sorts, they were 1% high and 2% for 50 bond lengths, and 1% high and 13% for 53 coordination numbers. No formation energy or thermal conductivity was compared.", "properties": {"density": {"bar": "met", "least_change_taken_as_resolved": "12%"}, "Young's modulus": {"bar": "missed, with an error in a change of 21% (23% among films), against a bar of 11% and 64% for predicting no change", "least_change_taken_as_resolved": "26%"}, "refractive index": {"bar": "missed, with an error in a change of 4.1% among films, against a bar of 3.5% and 19% for predicting no change", "least_change_taken_as_resolved": "7%"}, "dielectric constant κ": {"bar": "missed, with an error in a change of 37% (45% among films), against a bar of 15% and 90% for predicting no change", "least_change_taken_as_resolved": "57%"}, "Tauc gap": {"bar": "missed, with an error in a change of 23%, against a bar of 9% and 39% for predicting no change", "least_change_taken_as_resolved": "26%"}, "mean bond length": {"bar": "missed, with an error in a change of 2.7% among films, against a bar of 2% and 22% for predicting no change", "least_change_taken_as_resolved": "4%"}, "mean coordination number": {"bar": "missed, with an error in a change of 13% (15% among films), against a bar of 10% and 69% for predicting no change", "least_change_taken_as_resolved": "17%"}}}, "atoms_in_the_cell": {"Ge": 23, "O": 66, "Ti": 6, "Zr": 4}, "density_g_per_cm3": 4.033, "youngs_modulus_gpa": 54.055, "mean_coordination": 4.485, "mean_bond_length_angstrom": 1.835, "formation_energy_ev_per_atom": -2.198, "bulk_modulus_gpa": 33.438, "shear_modulus_gpa": 21.963, "failures": [], "structure_from_the_learned_potential": {"cubic_cell_side_angstrom": 11.281, "positions_angstrom": {"Ge": [[0.07, 0.097, 4.727], [5.07, 5.726, 6.054], [8.951, 0.889, 3.303], [7.737, 5.074, 9.966], [9.011, 0.729, 6.61], [2.816, 5.855, 8.259], [0.952, 6.673, 1.568], [2.703, 1.66, 5.114], [0.923, 8.764, 3.65], [4.867, 10.932, 3.956], [8.652, 0.733, 0.4], [7.933, 6.456, 5.016], [1.665, 2.903, 7.995], [6.834, 2.21, 8.641], [11.21, 10.853, 8.778], [3.589, 8.49, 5.196], [4.18, 1.397, 1.592], [7.887, 8.18, 9.31], [11.211, 4.004, 0.902], [4.131, 2.533, 9.948], [10.758, 2.308, 10.08], [9.464, 6.312, 7.579], [7.8, 9.808, 4.764]], "O": [[0.225, 0.644, 10.219], [4.688, 9.366, 0.284], [6.765, 6.062, 6.257], [10.213, 4.709, 2.125], [0.47, 7.128, 3.161], [3.955, 9.452, 3.776], [8.155, 5.224, 0.363], [4.284, 10.68, 9.163], [4.315, 1.039, 4.865], [11.244, 9.2, 9.334], [11.267, 2.563, 8.374], [2.227, 7.478, 7.9], [8.394, 1.705, 1.876], [1.407, 10.782, 7.828], [4.906, 2.729, 2.439], [2.529, 8.558, 10.13], [1.96, 4.544, 7.466], [11.013, 6.428, 8.276], [6.943, 6.697, 9.817], [2.364, 5.804, 9.977], [5.055, 2.462, 8.46], [9.652, 0.125, 8.257], [4.305, 6.921, 5.037], [5.065, 0.042, 2.264], [2.526, 3.105, 4.158], [3.736, 5.173, 2.299], [8.952, 8.555, 10.597], [4.003, 9.308, 6.656], [10.767, 4.079, 10.49], [4.08, 3.865, 11.074], [9.966, 10.865, 0.894], [1.401, 4.942, 1.247], [10.93, 9.689, 4.452], [10.727, 0.969, 6.068], [2.216, 10.727, 0.084], [4.789, 6.456, 0.077], [4.925, 4.303, 5.08], [9.441, 6.098, 5.851], [7.806, 5.552, 3.532], [8.608, 10.308, 6.202], [1.347, 9.654, 2.163], [2.541, 7.331, 1.212], [4.664, 1.249, 11.131], [7.919, 2.018, 7.298], [6.763, 0.649, 9.427], [10.756, 0.84, 3.202], [6.4, 9.078, 9.638], [6.907, 8.074, 1.243], [9.051, 1.866, 10.411], [6.229, 10.494, 4.904], [7.721, 8.11, 4.517], [8.408, 1.354, 4.858], [1.782, 0.257, 4.588], [0.056, 2.254, 0.783], [2.462, 1.371, 1.813], [1.864, 8.373, 5.056], [9.339, 7.491, 2.067], [8.583, 7.864, 7.778], [8.697, 5.039, 8.513], [11.267, 7.039, 0.189], [6.922, 3.549, 9.812], [8.44, 10.402, 3.175], [4.484, 5.706, 7.717], [7.383, 10.794, 0.37], [2.452, 2.422, 9.5], [2.37, 1.895, 6.783]], "Ti": [[3.412, 5.4, 0.484], [2.861, 9.131, 0.539], [8.747, 5.816, 1.984], [5.811, 7.881, 11.191], [5.659, 10.806, 10.261], [4.053, 3.908, 3.514]], "Zr": [[0.729, 7.423, 9.643], [8.654, 9.151, 1.198], [2.88, 9.545, 8.266], [0.835, 0.319, 1.155]]}}, "structure_relaxed_by_dft": {"cubic_cell_side_angstrom": 11.163, "positions_angstrom": {"Ge": [[11.121, 0.323, 4.736], [4.993, 5.704, 5.99], [8.725, 0.975, 3.206], [7.727, 4.994, 9.854], [8.761, 0.814, 6.535], [2.862, 5.746, 8.188], [0.985, 6.719, 1.712], [2.845, 1.534, 5.099], [0.504, 8.769, 3.896], [4.65, 10.404, 3.867], [8.467, 0.82, 0.289], [7.892, 6.462, 4.943], [1.682, 2.829, 7.898], [6.713, 2.27, 8.553], [11.109, 10.836, 8.596], [3.177, 8.225, 5.242], [4.104, 1.269, 1.59], [7.972, 8.165, 9.048], [11.133, 4.044, 0.954], [4.058, 2.47, 9.891], [10.722, 2.338, 10.025], [9.439, 6.078, 7.446], [7.725, 9.662, 4.665]], "O": [[0.244, 0.622, 10.119], [4.886, 9.256, 0.143], [6.519, 6.551, 6.028], [10.124, 4.789, 2.155], [0.494, 7.073, 3.334], [3.48, 9.097, 3.728], [8.161, 5.184, 0.345], [4.185, 10.558, 8.989], [4.35, 0.648, 4.884], [0.361, 9.161, 9.056], [11.159, 2.529, 8.282], [2.222, 7.337, 7.79], [8.162, 1.78, 1.766], [1.381, 10.915, 7.583], [5.012, 2.5, 2.439], [2.697, 8.37, 9.976], [1.979, 4.473, 7.372], [10.943, 6.258, 8.224], [7.039, 6.653, 9.608], [2.372, 5.707, 9.908], [4.935, 2.462, 8.371], [9.477, 11.16, 8.105], [3.711, 6.566, 5.142], [4.741, 10.912, 2.193], [2.81, 3.005, 4.155], [3.919, 5.075, 2.304], [9.043, 8.554, 10.344], [3.844, 9.159, 6.545], [10.759, 4.138, 10.4], [4.041, 3.777, 11.055], [9.806, 10.887, 0.833], [1.451, 4.974, 1.359], [10.506, 9.826, 4.765], [10.446, 1.242, 6.023], [2.172, 10.393, 0.34], [4.766, 6.422, 0.012], [5.212, 4.266, 5.038], [9.248, 5.677, 5.764], [7.627, 5.647, 3.421], [7.959, 10.406, 6.212], [0.729, 9.697, 2.427], [2.616, 7.304, 1.354], [4.609, 1.149, 11.008], [7.8, 2.172, 7.211], [6.742, 0.696, 9.292], [10.541, 0.987, 3.167], [6.445, 8.997, 9.335], [7.023, 7.853, 1.116], [8.971, 1.955, 10.218], [6.016, 9.474, 4.385], [8.427, 8.079, 4.607], [8.136, 1.397, 4.753], [1.674, 0.359, 4.527], [0.034, 2.283, 0.796], [2.387, 1.416, 1.765], [1.446, 8.44, 5.344], [9.395, 7.535, 2.044], [8.671, 7.708, 7.548], [8.634, 4.829, 8.383], [0.119, 7.098, 0.261], [6.749, 3.565, 9.77], [8.296, 10.351, 3.076], [4.552, 5.576, 7.702], [7.277, 10.674, 0.293], [2.371, 2.398, 9.472], [2.601, 1.909, 6.754]], "Ti": [[3.422, 5.327, 0.554], [3.091, 8.91, 0.454], [8.665, 5.902, 1.94], [5.92, 7.719, 10.925], [5.629, 10.641, 10.011], [4.305, 3.8, 3.495]], "Zr": [[0.791, 7.289, 9.547], [8.666, 9.12, 1.106], [2.689, 9.484, 8.135], [0.749, 0.273, 1.263]]}}, "run_times": ["melt and quench on the learned potential PET-MAD-S 1.6 (with VASP's single points, to correct its pressure), 6 runs (99 to 103 atoms): 6,114 to 13,229 s each on 4 vCPUs (AMD EPYC).", "r²SCAN+rVV10 relaxation in VASP, 6 runs (99 to 103 atoms): 1,186 to 2,843 s each on 16 vCPUs (AMD EPYC, Intel Xeon).", "r²SCAN response to a field in VASP, 4 runs (100 to 103 atoms): 2,742 to 3,457 s each on 16 vCPUs (AMD EPYC, Intel Xeon).", "r²SCAN response to a field in VASP (again, by damped steps, as the Born charges had missed their sum rule), 4 runs (100 to 103 atoms): 4,131 to 6,083 s each on 16 vCPUs (AMD EPYC).", "r²SCAN+rVV10 force constants in VASP, 4 runs (100 to 103 atoms): 1,392 to 3,036 s each on 16 vCPUs (AMD EPYC).", "r²SCAN+rVV10 elastic constants in VASP, 6 runs (99 to 103 atoms): 2,079 to 5,967 s each on 16 vCPUs (AMD EPYC, Intel Xeon).", "HSE06 levels in VASP, 4 runs (100 to 103 atoms): 344 to 535 s each on 16 vCPUs (AMD EPYC, Intel Xeon).", "r²SCAN optical spectrum in VASP, 4 runs (100 to 103 atoms): 989 to 1,401 s each on 16 vCPUs (AMD EPYC, Intel Xeon)."]}